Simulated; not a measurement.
{"formula": "Mg4Pd5Sn", "space_group": "P4/mmm", "property": "optical response and colour of a metal", "method": {"name": "r²SCAN", "program": "dft", "known_error": "In our tests on 21 metals, its reflectance near 633 nm missed the measured one by 4 percentage points in the median, but by 19 to 28 in copper, TiN and AuAl₂, and in an earlier test by 38 in VN."}, "notes": ["The spectrum is that of independent particles, without local fields or spin–orbit coupling. The free electrons' damping isn't calculated, but taken as 0.1 eV. The transitions between bands are smeared by 0.1 eV, and their lifetimes, which would smooth peaks and dips, are left out.", "A reflectance is a flat surface's at normal incidence, and the colour is that of its mirror reflection in daylight. They and ε are means over polarisations. The film is free-standing and has that mean ε, and the sunlight is AM1.5G. The sphere is far smaller than the wavelength, and a value for a range is a mean over photon energy. The dip is the lowest clear local minimum from 390 to 750 nm, and its place is only rough.", "The lowest plasmon is taken as the first energy at which ε₁ rises through zero with an ε₂ under 2, or under 5 if that zero is sharp. The strongest peak of energy loss can lie far higher. Over 8 eV ε₁ often grazes zero, so the plasmon can be many eV wide, and another zero could have counted. Its energy hasn't been tested against measurement."], "structure": {"cell": {"a": 3.21, "c": 15.758}, "sites": [["Mg", "2g", 0, 0, 0.0978], ["Mg", "2g", 0, 0, 0.2932], ["Pd", "1c", 0.5, 0.5, 0], ["Pd", "2h", 0.5, 0.5, 0.1948], ["Pd", "2h", 0.5, 0.5, 0.394], ["Sn", "1b", 0, 0, 0.5]], "relaxed_in": "r²SCAN", "starting_structure": "a calculated one from the Alexandria database"}, "values": {"unscreened_plasma_energy_of_free_electrons_eV": 6.46, "least_unscreened_plasma_energy_over_polarisations_eV": 5.87, "polarisation_of_plasmon_and_onset": "across c", "lowest_plasmon_eV": 12.11, "interband_onset_eV": null, "reflectance_percent": {"450 nm": 41, "550 nm": 64, "633 nm": 72, "650 nm": 75}, "permittivity_at_633_nm": {"ε1": -9.9, "ε2": 7.1}, "dip_in_reflectance": {"wavelength_nm": 410, "reflectance_percent": 39}, "interband_ε2": {"0.5 eV": 71, "0.75 eV": 34, "1 eV": 19, "1.25 eV": 11, "1.5 eV": 7.5, "2 eV": 6.6, "3 eV": 7.4, "5 eV": 5.3}, "plasmonic_quality_−ε1/ε2_at_633_nm": 1.4, "colour_CIELAB": {"L*": 84, "a*": -1, "b*": 20, "C*": 20}, "sunlight_absorbed_by_an_opaque_piece_percent": 26, "daylight_through_a_10_nm_film_percent": 47, "width_of_hyperbolic_range_eV": 0.0, "absorption_of_a_small_sphere_in_water_um2_per_um3": {"400 to 700 nm": 33, "700 to 1350 nm": 2.7}, "mean_interband_ε2_from_800_to_2500_nm": 24}, "ground_state": {"method": "r²SCAN", "program": "dft", "energy_above_hull_meV_per_atom": 55, "magnetic_order": "none"}, "notes_on_the_results": {"notes": ["The free electrons' plasma energy is 6.46 eV (6.7 across c and 5.9 along c). The plasmon is given for light polarised across c, where the crystal conducts best. That polarisation's ε₁ first rises through zero at 7.74 eV, but with an ε₂ of 2.7 that is too damped to count as a plasmon. With such a loss a zero counts only if its width is under a fifth of its energy, and this one's width is more than that energy. The lowest zero that is sharp, or has little loss, is the plasmon at 12.11 eV.", "Up to 8 eV, the mean ε₂ of the transitions between bands has a local peak of 8.0 at 3.2 eV. For light polarised across c, the ε₂ of the transitions between bands is already over 1 at 0.3 eV, the lowest energy that is looked at, so no onset is given. A clear window, in which it stays under 1 just above the plasmon, is looked for only where the plasmon lies under 5 eV.", "At 633 nm, depending on the polarisation, it reflects 75% across c and 67% along c, a contrast of 8 points.", "Between 0.5 and 5 eV, a small sphere of it in water absorbs with its most prominent peak at 2.57 eV, where its cross-section for each volume is 48 μm² per μm³ and ε is −3.8 + 5.4i for the polarisation that absorbs most. By 5 eV that cross-section has risen further, to 85. The sphere's plasmon needs ε₁ near −3.5 and a small ε₂.", "From 6.82 eV to 7.07 eV, ε₁ is negative for one polarisation and positive for another, and that is the widest of several such stretches. But to count as hyperbolic it has to be larger in size than ε₂ in both, and no such range is 0.05 eV wide. Within that stretch it comes nearest at 6.92 eV, where ε is −0.48 + 3.0i across c and 0.23 + 3.2i along c."]}, "run_times": {"this_property": ["r²SCAN single point with independent-particle optics (10 atoms, 392 k-points, 150 bands, k·p interpolation between the k-points): 1.8 min on 4 vCPUs (AMD EPYC)."]}}